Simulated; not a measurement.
{"formula": "SrRh3C", "space_group": "Pm-3m", "property": "plasma frequency and Fermi velocity", "method": {"name": "r²SCAN", "program": "The DFT code and BoltzTraP2 26.3.1", "known_error": "In our tests on 28 metals, its plasma frequencies missed the measured ones by 13% in the median and were mostly too high, most of all in the magnets Fe and FeSn, at 1.7 and 2.6 times the measured."}, "notes": ["BoltzTraP2 interpolated the bands from 280 irreducible k-points. The sums over the Fermi surface are at 300 K, without spin–orbit coupling. The plasma frequency is Drude's, unscreened. All electrons are taken to have one mean free path λ, which isn't calculated. Correlations that make electrons heavier are left out.", "These are the figures of the magnetic order that is given, and can change much with that order."], "caution": "The crystal's structure or ground state is in some doubt; see the notes after the results.", "values": {"plasma_frequency_eV": 4.02, "rms_fermi_velocity_1e5_m_per_s": 3.79, "resistivity_times_mean_free_path_1e-16_ohm_m2": 13.9, "spin_polarisation_of_current_percent": -24}, "structure": {"cell": {"a": 4.21}, "sites": [["Sr", "1a", 0, 0, 0], ["Rh", "3c", 0, 0.5, 0.5], ["C", "1b", 0.5, 0.5, 0.5]], "relaxed_in": "r²SCAN", "starting_structure": "a calculated one from the Alexandria database"}, "ground_state": {"method": "r²SCAN", "program": "dft", "energy_above_hull_meV_per_atom": 59, "magnetic_order": "ferromagnetic", "kind_of_order_is_decided_in_this_method": false}, "notes_on_the_results": {"notes": ["The mean plasma frequency is 2.48 eV for the majority spin and 3.16 eV for the minority spin, which add in squares. In these sums the two spins have 0.25 and 0.39 states per eV and atom, with root-mean-square velocities of 3.73 and 3.83 × 10⁵ m/s. With one relaxation time, the current's spin polarisation is 24%, in favour of the minority spin.", "The remaining notes are on the crystal's structure and ground state.", "The magnetic order is undecided, since the lowest states are too close to rank with confidence. DFT often gives a metal weak moments that the real one lacks, so this one's may not be real."]}, "run_times": {"this_property": ["r²SCAN single point with band energies, 2 runs (5 atoms, 1,372 k-points, spin-polarised): 7 s (bands at 56 k-points) and 8 s (bands at 110 k-points) on 4 vCPUs (AMD EPYC).", "r²SCAN single point with band energies, 3 runs (5 atoms, 1,372 k-points, spin-polarised): from 6 s (bands at 280 k-points) to 10 s (bands at 320 k-points) on 16 vCPUs (AMD EPYC), summing to 23 s.", "BoltzTraP2, band interpolation and Boltzmann transport, 3 runs (5 atoms, 12 bands): from 10 s (56 irreducible k-points) to 15 s (280 irreducible k-points) on 4 vCPUs (AMD EPYC), summing to 36 s.", "Together these used 9.5 vCPU-minutes."]}}